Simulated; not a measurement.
{"formula": "Na4Ca2SiAs4", "space_group": "Cc", "property": "Bader charges", "method": {"name": "r²SCAN+rVV10, with Bader's analysis of the density", "program": "our DFT code", "known_error": "In our tests on over 100 crystals, our DFT code's and VASP's mean charges of an element differed by 0.01 e in the median, and by about 0.3 e at most, in perchlorates, where our DFT code's match a calculation with all the electrons."}, "notes": ["A Bader charge is not an oxidation state: in a salt it's usually smaller, and in an alloy it also counts how the atoms share the space.", "Our own script averages the atoms' charges, and gives any maximum of the density on a bond between two like atoms of a non-metal or metalloid to those atoms."], "caution": "The crystal's structure or ground state is in some doubt; see the notes after the results.", "structure": {"cell": {"a": 9.344, "b": 16.105, "c": 7.108, "beta": 92.06}, "sites": [["Na", "4a", 0, 0.0726, 0], ["Na", "4a", 0.0787, 0.4241, 0.5484], ["Na", "4a", 0.0781, 0.2353, 0.7102], ["Na", "4a", 0.2939, 0.3538, 0.0251], ["Ca", "4a", 0.2853, 0.0235, 0.7065], ["Ca", "4a", 0.5016, 0.2383, 0.711], ["Si", "4a", 0.293, 0.1662, 0.3235], ["As", "4a", 0.0804, 0.0956, 0.4136], ["As", "4a", 0.2853, 0.3044, 0.429], ["As", "4a", 0.2912, 0.1626, 0.988], ["As", "4a", 0.4966, 0.0936, 0.4476]], "relaxed_in": "r²SCAN+rVV10", "starting_structure": "a calculated one from the Materials Project"}, "values": {"mean_charges_e": {"Na": 0.81, "Ca": 1.41, "Si": 1.06, "As": -1.78}, "mean_basin_volumes_Å3": {"Na": 10.7, "Ca": 14.8, "Si": 13.3, "As": 45.0}}, "ground_state": {"method": "r²SCAN+rVV10", "program": "our DFT code", "energy_above_hull_meV_per_atom": 0, "magnetic_order": "none"}, "notes_on_the_results": {"notes": ["The remaining notes are on the crystal's structure and ground state.", "At its size, the gap in r²SCAN+rVV10 is typically 20 to 40% too narrow, by our tests, and can be under half the real one."]}, "run_times": {"this_property": ["Our DFT code, r²SCAN+rVV10 single point with Bader charges (22 atoms, 80 k-points): 53 s on 16 vCPUs (Intel Xeon)."]}}